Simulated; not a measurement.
{"formula": "Li4Sm3DyTe8", "space_group": "R-3m", "property": "relaxed structure and formation energy", "method": {"name": "r²SCAN+rVV10", "program": "our DFT code"}, "notes": ["A learned potential took the relaxation's first steps, and DFT finished it. No distortion of lower symmetry was looked for, except any that an order of spins or orbitals brings, so the crystal may be unstable against one.", "The values with spin–orbit coupling rest on a further run, with no atom moved. All the others leave it out. In our tests on six compounds, our DFT code and VASP differed by 0.01 eV per atom on average in the coupling's effect on the formation energy.", "The hull is built from a list of measured and predicted phases of these elements, in the same method. Most of those were relaxed by a learned potential and then loosely by DFT, which in a few left the potential's cell as it was.", "A label such as Li1 counts that element's sites, in the structure's order.", "The formation energy is relative to bcc Li, rhombohedral Sm, hcp Dy (taken without spin, though weak 5d moments would lower that metal by about 20 meV per atom in r²SCAN with 4f frozen) and trigonal Te.", "Our list of phases has no other structure of this formula, so none was compared.", "Sm and Dy are calculated as trivalent, with their 4f electrons held in the core, so those moments and levels are left out. Their PAW files are pslibrary's, regenerated with an added f projector that was set by agreement with VASP.", "Holding 4f in the core leaves false steps in formation energy from one lanthanide to the next. The energy above the hull mostly cancels these steps. A frozen 4f shell overstates the lanthanides' contraction. In our r²SCAN tests against measured cells, insulators' volumes were typically 2% too large with Pr or Nd and 1 to 2% too small with Dy to Tm, against 0.5% too large with Y, La or Lu. Sm's empty 4f level may really lie below the conduction band, and narrow the gap.", "Without spin–orbit coupling, a narrow gap in r²SCAN+rVV10 of a compound of Sb, Te, Hg or Tl can be too wide as well as too narrow.", "With spin–orbit coupling a gap in r²SCAN+rVV10 is usually too narrow, so it needn't be nearer the real one than the gap without.", "Its values with spin–orbit coupling are our DFT code's without it, plus the changes that VASP finds in r²SCAN, since our DFT code can't add it with our PAW files that hold 4f electrons in the core."], "caution": "Some of these results are doubtful; see the notes after them.", "structure": {"cell": {"a": 8.742, "c": 21.112}, "sites": [["Li", "3a", 0, 0, 0], ["Li", "9e", 0.5, 0, 0], ["Sm", "9d", 0.5, 0, 0.5], ["Dy", "3b", 0, 0, 0.5], ["Te", "6c", 0, 0, 0.2533], ["Te", "18h", 0.1645, 0.8355, 0.5858]], "relaxed_in": "r²SCAN+rVV10", "before_relaxation": {"source": "a calculated one from the Alexandria database", "space_group": "R-3m", "cell": {"a": 8.796, "c": 21.237}, "sites": [["Li", "3a", 0, 0, 0], ["Li", "9e", 0.5, 0, 0], ["Sm", "9d", 0.5, 0, 0.5], ["Dy", "3b", 0, 0, 0.5], ["Te", "6c", 0, 0, 0.2535], ["Te", "18h", 0.1645, 0.8355, 0.586]]}}, "values": {"formation_energy_eV_per_atom": -1.529, "energy_above_hull_meV_per_atom": 1, "band_gap_eV": 1.08, "density_g_per_cm3": 5.93, "volume_Å3_per_atom": 29.11, "magnetic_order_without_4f_moments": "none", "formation_energy_with_spin_orbit_eV_per_atom": -1.515, "band_gap_with_spin_orbit_eV": 0.82, "dimensions_of_bonding": 3, "is_polar": false, "nearest_neighbours_Å": {"Li–Te": 3.03, "Dy–Te": 3.08, "Sm–Te": 3.12}, "neighbours": {"Li1": "6 Te at 3.07 Å [LiTe₆ octahedron]", "Li2": "6 Te (4 at 3.03 and 2 at 3.04 Å) [LiTe₆ octahedron]", "Sm": "6 Te at 3.12 Å [SmTe₆ octahedron]", "Dy": "6 Te at 3.08 Å [DyTe₆ octahedron]", "Te1": "3 Li at 3.04 Å and 3 Sm at 3.12 Å", "Te2": "3 Li (2 at 3.03 and 1 at 3.07 Å), 1 Dy at 3.08 Å and 2 Sm at 3.12 Å"}, "lowest_mixture_of_other_formulas": [{"formula": "LiSmTe2", "space_group": "R-3m", "share_of_atoms": 0.75, "formation_energy_eV_per_atom": -1.532, "structure_is_by_analogy": true}, {"formula": "LiDyTe2", "space_group": "R-3m", "share_of_atoms": 0.25, "formation_energy_eV_per_atom": -1.525, "structure_is_by_analogy": true}], "energy_above_that_mixture_meV_per_atom": 1}, "notes_on_the_results": {"notes": ["Through its 6 Te, Li1 shares edges with 6 Li and 6 Sm, and corners with 6 Dy. Through its 6 Te, Li2 shares edges with 6 Li, 4 Sm and 2 Dy, and corners with 6 Sm. Through its 6 Te, Sm shares edges with 6 Li, 4 Sm and 2 Dy, and corners with 6 Li. Through its 6 Te, Dy shares edges with 6 Li and 6 Sm, and corners with 6 Li.", "No moments survive from a start with parallel spins.", "Whether the band gap is direct is left open, since the calculated cell is nearly 4 copies of a smaller one, whose bands it folds together.", "In VASP's r²SCAN, the gap with spin–orbit coupling is 0.85 eV, against 1.11 eV without it. Its band edges weren't searched for again with spin–orbit coupling, so its gap with that may be too wide."], "on_the_method": {"known_error": "On compounds with a large volume per atom in our tests, it missed measured formation enthalpies by 0.06 eV per atom and volumes by 1.7% on average. Its competing phases and elements may have used any of our builds. Put on one zero, their energies agreed within 0.13 meV per atom in nine of ten, but about one magnetic run in fifty ended in another state."}}, "run_times": {"relaxation_and_ground_state": ["The learned potential PET-OMat, first guess at the structure, which DFT may not use (16 atoms): 6 s on 4 vCPUs (Intel Xeon).", "Our DFT code, r²SCAN+rVV10 single point (16 atoms, 3×3×3 k-mesh, spin-polarised): 44 s on 4 vCPUs (Intel Xeon).", "Our DFT code, r²SCAN+rVV10 single point (16 atoms, 108 k-points): 8 s on 16 vCPUs (Intel Xeon).", "Our DFT code, r²SCAN+rVV10 relaxation (16 atoms, 3×3×3 k-mesh, 5 steps): 13 s on 16 vCPUs (Intel Xeon).", "Our DFT code, r²SCAN+rVV10 single point with band energies (16 atoms, 3×3×3 k-mesh, bands at 35 k-points): 16 s on 16 vCPUs (Intel Xeon).", "Our DFT code, r²SCAN+rVV10 single point with band energies (16 atoms, 3×3×3 k-mesh, bands at 3 k-points): 22 s on 4 vCPUs (Intel Xeon)."]}}